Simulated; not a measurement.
{"formula": "ReIr3", "space_group": "P6_3/mmc", "property": "orbital make-up of the electronic states", "method": {"name": "r²SCAN, with Löwdin's projections of the states", "program": "our DFT code", "known_error": "In our tests on 61 crystals, our DFT code and VASP agreed within 0.05 eV on a centre and 1 point on a share nine times in ten, but another choice of orbitals often changes a share by 10 to 60% of itself, and typically moves a centre by 0.1 eV, or by 0.3 for an early metal's d and 0.7 for a metal's p."}, "notes": ["Our DFT code projects the states on free atoms' orbitals, made orthogonal by Löwdin's method, and our own script averages over energy, so counts and shares are approximate.", "A shell's centre is the mean energy of the middle 80% of its filled states, over all its element's atoms, and its marks are the means around their 10% and 90% points. Its count includes its share of the bonds, so a formally empty shell has one too.", "Energies are from the Fermi level, and states are counted down to −12 eV. A shell may have gaps between its marks, so its centre is a mean and needn't be a level. Weight in a distant band can pull a mark far out, and the centre too.", "Densities of states are of both spins, and are converged to about 5%, except beside narrow peaks and in dips. Those at the Fermi level are averaged over about 0.1 eV, so beside a steep edge they take in its tail.", "The rest of the states lies in shells that aren't named, such as most elements' outer s, or in no orbital, as between the atoms. Most metals' empty p shells aren't projected on, so their neighbours' counts and shares take in part of that weight.", "These states are calculated without spin–orbit coupling, which would split Ir 5d and Re 5d."], "values": {"filled_shells": {"Re 5d": {"electrons_per_atom": 5.9, "centre_eV": -4.12, "lower_mark_eV": -7.4, "upper_mark_eV": -1.0}, "Ir 5d": {"electrons_per_atom": 7.8, "centre_eV": -4.39, "lower_mark_eV": -7.3, "upper_mark_eV": -1.4}}, "states_at_the_fermi_level_per_eV_per_atom": 0.85, "mean_states_per_eV_per_atom_in_ranges_from_the_fermi_level": {"−1.5 to 0 eV": 0.54, "−0.3 to 0 eV": 0.73, "0 to 0.3 eV": 1.0, "0 to 1.5 eV": 1.13}, "shares_at_the_fermi_level_percent": {"Ir 5d": 59, "Re 5d": 37, "the rest": 4}, "states_at_the_fermi_level_per_eV_per_atom_of_its_element": {"Re 5d": 1.24, "Ir 5d": 0.67}}, "structure": {"cell": {"a": 5.49, "c": 4.367}, "sites": [["Re", "2c", "1/3", "2/3", 0.25], ["Ir", "6h", 0.8327, 0.6654, 0.25]], "relaxed_in": "r²SCAN", "starting_structure": "a calculated one from the Materials Project"}, "ground_state": {"method": "r²SCAN", "program": "our DFT code", "energy_above_hull_meV_per_atom": 53, "magnetic_order": "none"}, "notes_on_the_results": {"notes": ["Within 1.5 eV of the Fermi level the density of states, per eV and atom and averaged over about 0.1 eV, is highest (1.37) at +0.50 eV. Within 1.5 eV of the Fermi level it is lowest (0.42) at −0.75 eV."]}, "run_times": {"this_property": ["Our DFT code, r²SCAN single point with density of states (8 atoms, 8×8×8 k-mesh, 2,940-point k-mesh for the density of states): 42 s on 4 vCPUs (Intel Xeon)."]}}